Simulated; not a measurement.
{"formula": "Hf3CoGe3", "space_group": "C2/m", "property": "electric field gradients and quadrupole couplings", "method": {"name": "r²SCAN", "program": "dft", "known_error": "In our tests on 74 crystals, 83 quadrupole couplings of various elements lay typically 10% from the measured ones, and within 25% four times in five, though small ones can be far off."}, "notes": ["The gradients are for atoms at rest. Vzz is the tensor's principal value of largest size. A coupling is the size of eQVzz/h, for the isotope's tabulated quadrupole moment Q (Stone, IAEA, INDC(NDS)-0833, 2021). A site's number counts its element's sites in the structure's order.", "Spin–orbit coupling is left out, which can move the gradients at and beside Hf. In our tests it moved some heavy elements' by next to nothing, and Bi's in Bi₂Se₃ by over half.", "The remaining notes are on the crystal's structure and ground state.", "r²SCAN puts the magnetic metals Cr, Fe and Co too low in energy beside many of their compounds, so one that has been made can seem unstable, most of all where that element is among its competing phases."], "structure": {"cell": {"a": 9.81, "b": 3.862, "c": 13.246, "beta": 109.9}, "sites": [["Hf", "4i", 0.0157, 0, 0.3807], ["Hf", "4i", 0.1035, 0, 0.922], ["Hf", "4i", 0.2379, 0, 0.2345], ["Co", "4i", 0.2623, 0, 0.6184], ["Ge", "4i", 0.3512, 0, 0.4635], ["Ge", "4i", 0.3763, 0, 0.924], ["Ge", "4i", 0.4835, 0, 0.7637]], "relaxed_in": "r²SCAN", "starting_structure": "a calculated one from the Alexandria database"}, "values": {"sites": {"Hf1": {"Vzz_1e21_V_per_m2": -12.8, "asymmetry": 0.26, "isotope": "177Hf", "quadrupole_coupling_size_MHz": 1039, "highest_NQR_line_MHz": 221}, "Hf2": {"Vzz_1e21_V_per_m2": -7.34, "asymmetry": 0.77, "isotope": "177Hf", "quadrupole_coupling_size_MHz": 598, "highest_NQR_line_MHz": 120}, "Hf3": {"Vzz_1e21_V_per_m2": -2.42, "asymmetry": 0.11, "isotope": "177Hf", "quadrupole_coupling_size_MHz": 197, "highest_NQR_line_MHz": 42.2}, "Co": {"Vzz_1e21_V_per_m2": -4.6, "asymmetry": 0.19, "Vzz_axis": "along b", "isotope": "59Co", "quadrupole_coupling_size_MHz": 46.7, "highest_NQR_line_MHz": 9.97}, "Ge1": {"Vzz_1e21_V_per_m2": 12.3, "asymmetry": 0.21, "isotope": "73Ge", "quadrupole_coupling_size_MHz": 58.1, "highest_NQR_line_MHz": 9.66}, "Ge2": {"Vzz_1e21_V_per_m2": -5.64, "asymmetry": 0.44, "isotope": "73Ge", "quadrupole_coupling_size_MHz": 26.7, "highest_NQR_line_MHz": 4.38}, "Ge3": {"Vzz_1e21_V_per_m2": 8.11, "asymmetry": 0.25, "isotope": "73Ge", "quadrupole_coupling_size_MHz": 38.4, "highest_NQR_line_MHz": 6.37}}}, "ground_state": {"method": "r²SCAN", "program": "dft", "energy_above_hull_meV_per_atom": 4, "magnetic_order": "none"}, "notes_on_the_results": {"notes": ["By Löwdin's projections, Co's d orbitals hold 7.98 electrons, and dxy + dx²−y² − (dxz + dyz)/2 − dz² is −0.12, with z along the axis of Vzz. These counts move charge from anions to cations, so they compare only between sites with like neighbours, and to about 0.03 electron. A positive imbalance makes Vzz more positive, but uneven p orbitals, which aren't counted, often outweigh it.", "At Hf1, Hf2, Hf3, Ge1, Ge2 and Ge3, a coarser mesh of k-points may change the gradient by up to a quarter, or by 0.04 × 10²¹ V/m² where it is small."]}, "run_times": {"this_property": ["r²SCAN single point with electric field gradients, 2 runs (14 atoms): 27 s (432 k-points) and 46 s (864 k-points) on 16 vCPUs (AMD EPYC).", "r²SCAN single point (14 atoms, 432 k-points): 26 s on 16 vCPUs (AMD EPYC).", "Together these used 26 vCPU-minutes."]}}